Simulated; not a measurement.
{"formula": "Ta3NiB7", "space_group": "Cmcm", "property": "relaxed structure and formation energy", "method": {"name": "r²SCAN", "program": "dft", "known_error": "On alloys and other crystals with few anions or none in our tests, it missed measured formation enthalpies by 0.05 eV per atom and volumes by 1.5% on average. Its competing phases and elements may have used any of our builds. Put on one zero, their energies agreed within 0.13 meV per atom in nine of ten, but about one magnetic run in fifty ended in another state."}, "notes": ["A learned potential took the relaxation's first steps, and DFT finished it. No distortion of lower symmetry was looked for, except any that an order of spins or orbitals brings, so the crystal may be unstable against one.", "The values with spin–orbit coupling rest on a further run, with no atom moved. All the others leave it out.", "The hull is built from a list of measured and predicted phases of these elements, in the same method. Most of those were relaxed by a learned potential and then loosely by DFT, which in a few left the potential's cell as it was.", "In our tests the cohesive energies of 22 transition metals missed by 0.4 eV per atom on average, and a compound carries its elements' errors in proportion.", "The states at the Fermi level are averaged over about 0.1 eV.", "A label such as Ta1 counts that element's sites, in the structure's order.", "The formation energy is relative to bcc Ta, ferromagnetic fcc Ni and α-rhombohedral B.", "Our list of phases has no other structure of this formula, so none was compared."], "values": {"formation_energy_eV_per_atom": -0.556, "energy_above_hull_meV_per_atom": 132, "cohesive_energy_eV_per_atom": 7.09, "band_gap_eV": 0.0, "states_at_fermi_level_per_eV_per_atom": 0.3, "unenhanced_sommerfeld_coefficient_mJ_per_K2_per_mol_of_atoms": 0.7, "density_g_per_cm3": 11.32, "volume_Å3_per_atom": 9.03, "magnetic_order": "none", "formation_energy_with_spin_orbit_eV_per_atom": -0.551, "band_gap_with_spin_orbit_eV": 0.0, "states_at_fermi_level_with_spin_orbit_per_eV_per_atom": 0.3, "dimensions_of_bonding": 3, "is_polar": false, "nearest_neighbours_Å": {"B–B": 1.68, "Ni–B": 2.16, "Ta–B": 2.36}, "neighbours": {"Ta1": "11 B at 2.45 to 2.58 Å, 1 Ni at 2.85 Å and 8 Ta (4 at 3.11, 2 at 3.19 and 2 at 3.32 Å)", "Ta2": "11 B at 2.36 to 2.46 Å, 2 Ni at 2.78 and 2.82 Å and 7 Ta at 3.11 to 3.41 Å", "Ni": "10 B (4 at 2.16, 4 at 2.17 and 2 at 2.35 Å) and 5 Ta (2 at 2.78, 2 at 2.82 and 1 at 2.85 Å)", "B1": "2 B at 1.84 Å (96° apart), 2 Ni at 2.35 Å and 5 Ta (4 at 2.39 and 1 at 2.58 Å)", "B2": "3 B (1 at 1.70 and 2 at 1.81 Å) and 6 Ta at 2.36 to 2.49 Å", "B3": "3 B (1 at 1.70, 1 at 1.73 and 1 at 1.77 Å), 2 Ni at 2.17 Å and 4 Ta (2 at 2.42 and 2 at 2.45 Å)", "B4": "3 B (1 at 1.68, 1 at 1.77 and 1 at 1.84 Å), 2 Ni at 2.16 Å and 4 Ta (2 at 2.39 and 2 at 2.45 Å)"}, "shortest_distances_of_other_pairs_Å": {"Ni–Ni": 3.19}, "lowest_mixture_of_other_formulas": [{"formula": "Ta5B12", "space_group": "R-3m", "share_of_atoms": 0.672, "formation_energy_eV_per_atom": -0.711, "structure_is_from": "our own calculations"}, {"formula": "TaNiB2", "space_group": "Pnma", "share_of_atoms": 0.3, "formation_energy_eV_per_atom": -0.674, "structure_is_from": "the Materials Project"}, {"formula": "Ni4B3", "space_group": "Pnma", "share_of_atoms": 0.028, "formation_energy_eV_per_atom": -0.283, "structure_is_from": "the Materials Project"}], "energy_above_that_mixture_meV_per_atom": 132}, "structure": {"cell": {"a": 3.189, "b": 14.317, "c": 8.7}, "sites": [["Ta", "4c", 0, 0.2482, 0.25], ["Ta", "8f", 0, 0.1077, 0.5543], ["Ni", "4c", 0, 0.0492, 0.25], ["B", "4c", 0, 0.4282, 0.25], ["B", "8f", 0, 0.2723, 0.5327], ["B", "8f", 0, 0.367, 0.6506], ["B", "8f", 0, 0.4856, 0.5935]], "relaxed_in": "r²SCAN", "before_relaxation": {"source": "a calculated one from the Alexandria database", "space_group": "Cmcm", "cell": {"a": 3.205, "b": 14.41, "c": 8.737}, "sites": [["Ta", "4c", 0, 0.2477, 0.25], ["Ta", "8f", 0, 0.1076, 0.5547], ["Ni", "4c", 0, 0.0487, 0.25], ["B", "4c", 0, 0.4283, 0.25], ["B", "8f", 0, 0.2725, 0.532], ["B", "8f", 0, 0.3671, 0.6506], ["B", "8f", 0, 0.4857, 0.5936]]}}, "notes_on_the_results": {"notes": ["The relaxed crystal is itself among the listed phases, one from Alexandria.", "No lower state came from starting with parallel or opposed spins."]}, "run_times": {"relaxation_and_ground_state": ["The learned potential PET-OMat, first guess at the structure, which DFT may not use (22 atoms): 9 s on 4 vCPUs (Intel Xeon).", "r²SCAN single point, 2 runs (22 atoms): 22 s (192 k-points, light settings) and 27 s (81 k-points, spin-polarised) on 4 vCPUs (Intel Xeon).", "r²SCAN single point, 9 runs: from 13 s to 34 s (both of those: 44 atoms, 96 k-points, spin-polarised, light settings) on 16 vCPUs, summing to 3.5 min.", "r²SCAN relaxation, 2 runs (22 atoms): 11 s (240 k-points, 6 steps) and 21 s (540 k-points, 5 steps) on 16 vCPUs.", "r²SCAN single point with band energies (22 atoms, 240 k-points, bands at 209 k-points): 17 s on 16 vCPUs (AMD EPYC).", "r²SCAN single point with density of states (22 atoms, 108 k-points, 864-point k-mesh for the density of states): 7 s on 16 vCPUs (AMD EPYC).", "r²SCAN+SOC single point with density of states (22 atoms, 108 k-points, 864-point k-mesh for the density of states): 37 s on 16 vCPUs (AMD EPYC).", "Together these used 85 vCPU-minutes."]}}